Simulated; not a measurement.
{"formula": "RbBa2Bi2O7", "space_group": "I4mm", "property": "relaxed structure and formation energy", "method": {"name": "r²SCAN", "program": "dft", "known_error": "On oxides and halides in our tests, it missed measured formation enthalpies by 0.07 eV per atom and volumes by 1% on average. Its competing phases and elements may have used any of our builds. Put on one zero, their energies agreed within 0.13 meV per atom in nine of ten, but about one magnetic run in fifty ended in another state."}, "notes": ["A learned potential took the relaxation's first steps, and DFT finished it. No distortion of lower symmetry was looked for, except any that an order of spins or orbitals brings, so the crystal may be unstable against one.", "The values with spin–orbit coupling rest on a further run, with no atom moved. All the others leave it out. In our tests on four compounds of Pb, formation energies lay 0.12 eV per atom below measured enthalpies on average without the coupling, and 0.03 below with it.", "The hull is built from a list of measured and predicted phases of these elements, in the same method. Most of those were relaxed by a learned potential and then loosely by DFT, which in a few left the potential's cell as it was.", "Without spin–orbit coupling, which lowers free atoms of Tl, Pb, Bi and Po, the cohesive energy is too high.", "The states at the Fermi level are averaged over about 0.1 eV.", "A label such as Ba1 counts that element's sites, in the structure's order.", "The formation energy is relative to bcc Rb, bcc Ba, rhombohedral Bi and O₂ molecules.", "Our list of phases has no other structure of this formula, so none was compared."], "caution": "Some of these results are doubtful; see the notes after them.", "structure": {"cell": {"a": 4.308, "c": 22.204}, "sites": [["Rb", "2a", 0, 0, 0], ["Ba", "2a", 0, 0, 0.183], ["Ba", "2a", 0, 0, 0.3767], ["Bi", "2a", 0, 0, 0.5849], ["Bi", "2a", 0, 0, 0.7842], ["O", "2a", 0, 0, 0.4914], ["O", "2a", 0, 0, 0.6894], ["O", "2a", 0, 0, 0.8775], ["O", "4b", 0, 0.5, 0.0985], ["O", "4b", 0, 0.5, 0.2846]], "relaxed_in": "r²SCAN", "before_relaxation": {"source": "a calculated one, made by putting other elements into a structure from the Materials Project or the Crystallography Open Database and relaxing it with the learned potential PET-OMat", "space_group": "I4mm", "cell": {"a": 4.38, "c": 22.473}, "sites": [["Rb", "2a", 0, 0, 0], ["Ba", "2a", 0, 0, 0.1823], ["Ba", "2a", 0, 0, 0.3759], ["Bi", "2a", 0, 0, 0.5848], ["Bi", "2a", 0, 0, 0.7844], ["O", "2a", 0, 0, 0.4912], ["O", "2a", 0, 0, 0.6893], ["O", "2a", 0, 0, 0.8783], ["O", "4b", 0, 0.5, 0.0993], ["O", "4b", 0, 0.5, 0.2857]]}}, "values": {"formation_energy_eV_per_atom": -1.891, "energy_above_hull_meV_per_atom": 0, "cohesive_energy_eV_per_atom": 4.33, "band_gap_eV": 0.0, "states_at_fermi_level_per_eV_per_atom": 0.11, "unenhanced_sommerfeld_coefficient_mJ_per_K2_per_mol_of_atoms": 0.26, "density_g_per_cm3": 7.17, "volume_Å3_per_atom": 17.17, "magnetic_order": "none", "formation_energy_with_spin_orbit_eV_per_atom": -1.813, "band_gap_with_spin_orbit_eV": 0.0, "states_at_fermi_level_with_spin_orbit_per_eV_per_atom": 0.11, "dimensions_of_bonding": 3, "is_polar": true, "nearest_neighbours_Å": {"Bi–O": 2.07, "Ba–O": 2.55, "Rb–O": 2.72}, "neighbours": {"Rb": "9 O (1 at 2.72, 4 at 3.05 and 4 at 3.07 Å)", "Ba1": "12 O (4 at 2.86, 4 at 3.05 and 4 at 3.12 Å) [BaO₁₂ cuboctahedron]", "Ba2": "9 O (1 at 2.55, 4 at 2.97 and 4 at 3.05 Å)", "Bi1": "6 O (1 at 2.07, 4 at 2.18 and 1 at 2.32 Å) [BiO₆ octahedron, uneven bonds, angles 82 to 98°]", "Bi2": "6 O (1 at 2.07, 1 at 2.10 and 4 at 2.15 Å) [BiO₆ octahedron]", "O1": "1 Bi at 2.07 Å, 1 Ba at 2.55 Å and 4 Rb at 3.05 Å", "O2 and O5": "2 Bi at 2.10 to 2.32 Å (179 to 180° apart) and 4 Ba at 2.97 to 3.12 Å", "O3": "1 Bi at 2.07 Å, 1 Rb at 2.72 Å and 4 Ba at 3.05 Å", "O4": "2 Bi at 2.18 Å (164° apart), 2 Ba at 2.86 Å and 2 Rb at 3.07 Å"}, "shortest_distances_of_other_pairs_Å": {"Rb–Bi": 3.58, "Ba–Bi": 3.67}, "lowest_mixture_of_other_formulas": [{"formula": "RbBaBiO4", "space_group": "I4mm", "share_of_atoms": 0.583, "formation_energy_eV_per_atom": -1.817, "structure_is_by_analogy": true}, {"formula": "BaBiO3", "space_group": "C2/m", "share_of_atoms": 0.417, "formation_energy_eV_per_atom": -1.995, "structure_is_from": "the Materials Project"}], "energy_above_that_mixture_meV_per_atom": 0}, "notes_on_the_results": {"notes": ["Through its 12 O, Ba1 shares faces with 5 Ba and 8 Bi, and corners with 8 Ba. Through its 9 O, Ba2 shares faces with 5 Ba and 4 Bi, and corners with 8 Ba and 1 Bi. Through its 6 O, Bi1 shares faces with 4 Ba, and corners with 1 Ba and 5 Bi (Bi–O–Bi 164 to 180°). Through its 6 O, Bi2 shares faces with 8 Ba, and corners with 5 Bi (Bi–O–Bi 179 to 180°). That count leaves out Rb.", "No moments survive from a start with parallel spins.", "By the formula's charges, its Bi has a partly filled s shell, so in the real crystal those ions may split into two valences and open a gap. In our tests BaBiO₃, SrBiO₃ and BiO₂ were metals with one Bi site, but had gaps in lower forms with two."]}, "run_times": {"relaxation_and_ground_state": ["The learned potential PET-MAD, first guess at the structure, which DFT may not use (12 atoms): 21 s on 4 vCPUs (Intel Xeon).", "r²SCAN single point, 4 runs (12 atoms): from 7 s (49 k-points, spin-polarised) to 28 s (512 k-points) on 4 vCPUs, summing to 58 s.", "r²SCAN relaxation (12 atoms, 243 k-points, 7 steps): 53 s on 4 vCPUs (Intel Xeon Platinum 8488C).", "r²SCAN single point with band energies (12 atoms, 243 k-points, bands at 127 k-points): 42 s on 4 vCPUs (Intel Xeon Platinum 8375C).", "r²SCAN single point with density of states (12 atoms, 147 k-points, 1,176-point k-mesh for the density of states): 20 s on 4 vCPUs (AMD EPYC 9R45).", "r²SCAN+SOC single point with density of states (12 atoms, 147 k-points, 1,176-point k-mesh for the density of states): 79 s on 16 vCPUs (Intel Xeon).", "Together these used 34 vCPU-minutes."]}}